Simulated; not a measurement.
{"formula": "Sc3Au2Zn4", "space_group": "C2/m", "property": "Bader charges", "method": {"name": "r²SCAN, with Bader's analysis of the density", "program": "our DFT code", "known_error": "In our tests on over 100 crystals, our DFT code's and VASP's mean charges of an element differed by 0.01 e in the median, and by about 0.3 e at most, in perchlorates, where our DFT code's match a calculation with all the electrons."}, "notes": ["Sites are numbered by element in the order of the structure's list, and are given only where an element's atoms differ by 0.05 e or more.", "A Bader charge is not an oxidation state: in a salt it's usually smaller, and in an alloy it also counts how the atoms share the space.", "Our own script averages the atoms' charges, and gives any maximum of the density on a bond between two like atoms of a non-metal or metalloid to those atoms.", "Electrons between the atoms, as in an electride, count as an atom's unless the density has a maximum there.", "The values leave out spin–orbit coupling."], "structure": {"cell": {"a": 9.893, "b": 4.408, "c": 8.239, "beta": 118.38}, "sites": [["Sc", "2a", 0, 0, 0], ["Sc", "4i", 0.3303, 0, 0.3376], ["Au", "4i", 0.3929, 0, 0.7276], ["Zn", "4i", 0.0544, 0, 0.3932], ["Zn", "4i", 0.2835, 0, 0.9568]], "relaxed_in": "r²SCAN", "starting_structure": "a calculated one from the Alexandria database"}, "values": {"mean_charges_e": {"Sc": 1.59, "Au": -1.62, "Zn": -0.38}, "charges_of_unlike_sites_e": {"Zn1": -0.31, "Zn2": -0.46}, "mean_basin_volumes_Å3": {"Sc": 11.5, "Au": 26.6, "Zn": 17.6}}, "ground_state": {"method": "r²SCAN", "program": "our DFT code", "energy_above_hull_meV_per_atom": 2, "magnetic_order": "none"}, "run_times": {"this_property": ["Our DFT code, r²SCAN single point with Bader charges (9 atoms, 576 k-points): 16 s on 16 vCPUs (AMD EPYC)."]}}